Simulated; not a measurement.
{"formula": "KH2PO4", "space_group": "Fdd2", "property": "refractive index and optical absorption", "method": {"name": "r²SCAN by independent particles, moved to HSE06's gap, without excitons, local fields, phonons or spin–orbit coupling", "program": "dft", "known_error": "In our tests on 54 crystals with direct gaps over 1.2 eV, it missed the refractive index measured below the gap by 3% on average, while Abbe numbers were about a quarter too high, and absorption near the edge was often only half the measured."}, "notes": ["The onsets share the error of HSE06's gap. In our tests on 19 crystals other than halides to which it gave over 6 eV, HSE06 missed the measured gap, mostly an edge of absorption, by 0.65 eV on average, and was usually too narrow.", "The remaining notes are on the crystal's structure and ground state.", "The gap in r²SCAN is typically 20 to 30% too narrow, by our tests."], "values": {"refractive_index_at_long_wavelengths": 1.51, "electronic_permittivity": 2.28, "refractive_index_at_589_nm": 1.52, "refractive_index_at_589_nm_by_polarisation": {"along a": 1.54, "along b": 1.52, "along c": 1.49}, "birefringence_at_long_wavelengths": 0.046, "birefringence_at_589_nm": 0.047, "abbe_number": 88, "onset_of_direct_absorption_at_1_per_μm_eV": 7.94, "onset_above_band_gap_eV": 0.53, "onset_of_direct_absorption_at_10_per_μm_eV": 9.11, "direct_absorption_at_589_nm_per_μm": 0, "efficiency_of_an_ideal_solar_cell_0.5_μm_thick_by_direct_absorption_percent": 0.0}, "measured": ["Measured on KH2PO4 (I-42d): electronic permittivity 2.16 (single crystal, at 500 nm, along c, square of index near 500 nm, not long-wavelength limit).", "Measured on KH2PO4 (I-42d): electronic permittivity 2.28 (single crystal, at 500 nm, in the basal plane, square of index near 500 nm, not long-wavelength limit).", "Measured on KH2PO4 (I-42d): refractive index 1.51 (at 546.1 nm).", "Measured on KH2PO4 (tetragonal, I-42d): refractive index 1.51 (at 589 nm, in the basal plane, 298 K).", "Measured on KH2PO4 (I-42d): refractive index 1.47 (along c, typical value).", "Measured on KH2PO4 (I-42d): refractive index 1.47 (single crystal, at 500 nm, along c).", "Measured on KH2PO4 (I-42d): refractive index 1.51 (in the basal plane, typical value).", "Measured on KH2PO4 (tetragonal, I-42d): refractive index 1.5461 (single crystal, at 213.9 nm, along c).", "Measured on KH2PO4 (I-42d): size of the birefringence 0.034 (single crystal, at 1064 nm)."], "structure": {"cell": {"a": 10.597, "b": 10.522, "c": 6.948}, "sites": [["K", "8a", 0, 0, 0], ["H", "16b", 0.0351, 0.184, 0.6171], ["P", "8a", 0, 0, 0.4805], ["O", "16b", 0.034, 0.3851, 0.1184], ["O", "16b", 0.1161, 0.0343, 0.3652]], "relaxed_in": "r²SCAN", "starting_structure": "a measured one from the Crystallography Open Database"}, "ground_state": {"method": "r²SCAN", "program": "dft", "energy_above_hull_meV_per_atom": 0, "magnetic_order": "none"}, "notes_on_the_results": {"notes": ["Every transition is moved up by 1.15 eV, which makes the least direct gap 7.42 eV, as in HSE06. That is also its band gap, to within 0.02 eV.", "The transition across r²SCAN's least direct gap, at Γ, is weak: its Kane energy 2|p|²/m is 0.08 eV, as a mean over polarisations (0.00 along a, 0.25 along b and 0.00 along c). The first transition at that point whose mean Kane energy is 1 eV or more lies 1.40 eV higher.", "Direct absorption that is under 1 per μm, but can still matter in a thick piece, begins at the least direct gap of 7.42 eV.", "Some polarisation reaches 1 per μm at 7.82 eV, and at 8.34 eV all of them do, a spread of 0.52 eV. By axis, it is first reached at 8.34 eV along a, 7.82 eV along b and 8.15 eV along c.", "Up to 14 eV, the mean ε₂, smoothed, has peaks of 1.8 at 10.6 eV, 2.5 at 11.6 eV and 2.1 at 13.2 eV."]}, "run_times": {"this_property": ["HSE06 single point with band energies (16 atoms, 3×3×3 k-mesh, bands at 5 k-points): 16 s on 16 vCPUs (AMD EPYC).", "r²SCAN single point with independent-particle optics, 2 runs (16 atoms, 105 k-points): 39 s (1 k-point for the optics, 32 empty bands) and 78 s (47 empty bands) on 4 vCPUs.", "Together these used 12 vCPU-minutes."]}}